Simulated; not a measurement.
{"formula": "Cs6H5Br", "space_group": "C2/m", "property": "spin–orbit splittings at the band edges", "method": {"name": "r²SCAN with spin–orbit coupling", "program": "dft", "known_error": "In our tests on 11 semiconductors with no atom heavier than tellurium, r²SCAN's split-off energies were typically 5% under the measured ones (in Carrier and Wei, arXiv:cond-mat/0403409), while its gaps are usually too narrow, and its spin splittings have had only one test against measurement (Sakano et al., arXiv:1205.3005)."}, "notes": ["The bands, and so the gap, were made self-consistent with spin–orbit coupling, with no atom moved.", "The crystal has an inversion, which with time reversal keeps every level twofold, so no band's spins are split.", "Coordinates of k are in the reciprocal axes of the conventional cell.", "The remaining notes are on the crystal's structure and ground state.", "The gap in r²SCAN+rVV10 is typically 20 to 30% too narrow, by our tests."], "structure": {"cell": {"a": 7.977, "b": 13.787, "c": 7.945, "beta": 109.69}, "sites": [["Cs", "4i", 0.2328, 0, 0.7708], ["Cs", "8j", 0.2296, 0.1806, 0.2404], ["H", "2a", 0, 0, 0], ["H", "4g", 0, 0.3388, 0], ["H", "4h", 0, 0.1688, 0.5], ["Br", "2d", 0, 0.5, 0.5]], "relaxed_in": "r²SCAN+rVV10", "starting_structure": "a calculated one from the Alexandria database"}, "values": {"r²SCAN_gap_without_the_coupling_eV": 3.23, "r²SCAN_gap_with_the_coupling_eV": 3.23, "valence_top_at": "Γ", "conduction_bottom_at": "zone-boundary point k = (0, 1, 0)", "valence_spin_splitting_meV": 0, "valence_spin_splitting_coefficient_α_eV_Å": 0, "conduction_spin_splitting_meV": 0, "conduction_spin_splitting_coefficient_α_eV_Å": 0}, "ground_state": {"method": "r²SCAN+rVV10", "program": "dft", "energy_above_hull_meV_per_atom": 30, "magnetic_order": "none"}, "notes_on_the_results": {"notes": ["Without the coupling, neither edge is a threefold level that lies clear of the other bands, so no split-off energy is given."]}, "run_times": {"this_property": ["r²SCAN single point, 2 runs (12 atoms): 5 s (3×3×3 k-mesh) and 13 s (96 k-points) on 4 vCPUs (Intel Xeon).", "r²SCAN single point with band energies (12 atoms, 3×3×3 k-mesh, bands at 80 k-points): 6 s on 16 vCPUs (Intel Xeon).", "r²SCAN single point with band energies (12 atoms, 3×3×3 k-mesh, bands at 37 k-points): 14 s on 4 vCPUs (Intel Xeon).", "r²SCAN+SOC single point with band energies (12 atoms, 3×3×3 k-mesh, with a search for the band edges over many further k-points): 7 s on 16 vCPUs (Intel Xeon).", "Together these used 5.6 vCPU-minutes."]}}